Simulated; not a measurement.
{"formula": "Zr3N4", "space_group": "Pnma", "property": "core-level shift in X-ray photoemission", "of": {"line": "N 1s", "reference": "TiN, in space group 225"}, "method": {"name": "r²SCAN without spin–orbit coupling, with a core electron taken out of one atom in a supercell of 84 atoms, and the valence electrons relaxed (ΔSCF). Our own script subtracts the reference crystal's result", "program": "VASP 6.6.1, with our DFT code and pydefect 0.10.1 for a charged supercell's images", "known_error": "In our tests on 31 lines of mostly covalent crystals with a gap and no oxygen or halogen, it missed the measured shifts by 0.3 eV on average, usually too high, and by about 0.9 in diamond, AlN and ZnS, while in ionic oxides most shifts were about 1 eV too high."}, "notes": ["The hole leaves the supercell charged. The screening part includes a correction of +0.21 eV for its periodic images, with the electrons' permittivity of 9.0 to 10.0 that our DFT code gives in r²SCAN.", "Counted from the valence band's top, as the known error's measurements of such crystals are too, a shift tells as much of that top as of the atom's charge. Counted from the Fermi level, as most spectra are, the line would lie higher by up to that top's real distance from the conduction band. The top is r²SCAN's, whose error differs between kinds of state, so a small shift between two crystals with unlike tops may be the functional's.", "The sites of N are numbered as the structure lists them, and a value without a site is the mean over its atoms.", "A positive shift is a higher binding energy than the reference's. The initial-state part is from the level's depth in the ground state, and the screening part is positive where the hole is screened less well than in the reference. Satellites, vibrations and surfaces are left out.", "The level's depth is from the crystal's own cell, and the screening part from two runs of the supercell with the same settings, with the hole and without. There the hole's atom is a species of its own, and the others may have softer PAW files.", "The reference was calculated at its measured structure.", "The remaining notes are on the crystal's structure and ground state.", "The gap in r²SCAN is typically 20 to 30% too narrow, by our tests."], "values": {"binding_energy_from_the_valence_band_top_eV": 395.0, "binding_energy_shift_eV": -2.17, "initial_state_part_eV": -2.52, "screening_part_eV": 0.35, "binding_energy_from_the_valence_band_top_by_site_eV": {"N1": 394.78, "N2": 395.04, "N3": 395.27, "N4": 394.91}, "binding_energy_shift_by_site_eV": {"N1": -2.39, "N2": -2.13, "N3": -1.9, "N4": -2.26}, "initial_state_part_by_site_eV": {"N1": -2.75, "N2": -2.49, "N3": -2.12, "N4": -2.72}, "screening_part_by_site_eV": {"N1": 0.36, "N2": 0.37, "N3": 0.23, "N4": 0.46}, "counted_from": "the valence band's top", "reference_counted_from": "the Fermi level"}, "structure": {"cell": {"a": 9.797, "b": 3.282, "c": 10.817}, "sites": [["Zr", "4c", 0.0691, 0.25, 0.1249], ["Zr", "4c", 0.1069, 0.25, 0.5935], ["Zr", "4c", 0.2308, 0.25, 0.8529], ["N", "4c", 0.006, 0.25, 0.7745], ["N", "4c", 0.2624, 0.25, 0.2151], ["N", "4c", 0.3567, 0.25, 0.4819], ["N", "4c", 0.397, 0.25, 0.9723]], "relaxed_in": "r²SCAN", "starting_structure": "a calculated one from the Materials Project"}, "ground_state": {"method": "r²SCAN", "program": "our DFT code", "energy_above_hull_meV_per_atom": 0, "magnetic_order": "none"}, "run_times": {"this_property": ["Our DFT code, r²SCAN DFPT permittivity and Born charges with their ground state (28 atoms, 81 k-points, 81-point k-mesh for the density and further k-points of its own for the field's response): 56 s on 16 vCPUs (AMD EPYC).", "pydefect, image-charge correction: 1 s on 4 vCPUs (AMD EPYC).", "Its runs, timed or not, include those on its reference."]}}